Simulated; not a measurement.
{"formula": "HfSnO4", "space_group": "Cmmm", "property": "Bader charges", "method": {"name": "r²SCAN, with Bader's analysis of the density", "program": "our DFT code", "known_error": "In our tests on over 100 crystals, our DFT code's and VASP's mean charges of an element differed by 0.01 e in the median, and by about 0.3 e at most, in perchlorates, where our DFT code's match a calculation with all the electrons."}, "notes": ["A Bader charge is not an oxidation state: in a salt it's usually smaller, and in an alloy it also counts how the atoms share the space.", "Our own script averages the atoms' charges, and gives any maximum of the density on a bond between two like atoms of a non-metal or metalloid to those atoms.", "The values leave out spin–orbit coupling.", "The remaining notes are on the crystal's structure and ground state.", "The gap in r²SCAN is typically 20 to 30% too narrow, by our tests."], "values": {"mean_charges_e": {"Hf": 2.75, "Sn": 2.61, "O": -1.34}, "mean_basin_volumes_Å3": {"Hf": 9.9, "Sn": 10.0, "O": 13.6}}, "structure": {"cell": {"a": 6.779, "b": 6.831, "c": 3.201}, "sites": [["Hf", "2a", 0, 0, 0], ["Sn", "2c", 0.5, 0, 0.5], ["O", "4h", 0.1957, 0, 0.5], ["O", "4i", 0, 0.3062, 0]], "relaxed_in": "r²SCAN", "starting_structure": "a calculated one, made by putting other elements into a structure from the Materials Project or the Crystallography Open Database and relaxing it with the learned potential PET-OMat"}, "ground_state": {"method": "r²SCAN", "program": "our DFT code", "energy_above_hull_meV_per_atom": 26, "magnetic_order": "none"}, "run_times": {"this_property": ["Our DFT code, r²SCAN single point with Bader charges (6 atoms, 512 k-points): 10 s on 4 vCPUs (AMD EPYC)."]}}